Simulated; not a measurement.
{"formula": "SrAg2(CO3)2", "space_group": "P-3", "property": "phonon spectrum", "method": {"name": "harmonic phonons by finite displacements in r²SCAN+rVV10", "program": "Our DFT code for the forces and phonopy 4.13 for the interpolation, with our own scripts for the force constants and sums", "known_error": "In our tests of r²SCAN, 11 of 136 crystals with a measured structure had an imaginary mode, and in 7 crystals whose lowest mode was at 20i to 73i cm⁻¹, VASP's lay within 9 cm⁻¹ of it."}, "notes": ["The force constants are from frozen waves at 4 distinct wavevectors, on a superlattice that is at least 10 Å across.", "The LO–TO splitting is from Born charges and ε∞ found by perturbation theory in our DFT code with r²SCAN.", "The optical frequencies at Γ are without the shift of the longitudinal modes.", "The zone's boundary is listed only where a wave doubles the cell.", "The dispersion's lines are in the reciprocal axes of the conventional cell, and run from Γ up to the wave that doubles the primitive cell. A point with * is interpolated, which is least sure for the lowest branches, and can make a real mode imaginary. At ζ = 0 the longitudinal modes have their shift for that direction.", "A negative frequency is an imaginary one.", "The remaining notes are on the crystal's structure and ground state.", "r²SCAN+rVV10 puts Cu's and Ag's filled d levels too high, so such a compound's gap is typically 0.8 to 1.5 eV too narrow, and can close."], "caution": "Some of these results are doubtful; see the notes after them.", "structure": {"cell": {"a": 5.446, "c": 5.938}, "sites": [["Ag", "2d", "1/3", "2/3", 0.2873], ["Sr", "1a", 0, 0, 0], ["C", "2d", "1/3", "2/3", 0.7571], ["O", "6g", 0.118, 0.4136, 0.7572]], "relaxed_in": "r²SCAN+rVV10", "starting_structure": "a calculated one from the Alexandria database"}, "values": {"has_imaginary_modes": true, "most_imaginary_frequency_cm-1": -26, "most_imaginary_at": "A", "highest_frequency_cm-1": 1502, "optical_frequencies_at_gamma_cm-1": [55, 55, 67, 73, 73, 94, 134, 134, 139, 139, 168, 182, 230, 230, 244, 244, 277, 286, 710, 710, 711, 711, 790, 792, 1087, 1089, 1392, 1392, 1404, 1404], "highest_longitudinal_frequency_at_gamma_cm-1": 1502, "frequencies_at_zone_boundary_cm-1": {"A": [-26, -26, 49, 49, 66, 68, 83, 87, 87, 128, 128, 139, 139, 179, 200, 231, 231, 242, 242, 282, 301, 710, 710, 710, 710, 802, 805, 1087, 1090, 1394, 1394, 1403, 1403], "M": [24, 45, 46, 48, 59, 73, 79, 97, 115, 123, 138, 151, 159, 172, 197, 244, 256, 261, 268, 271, 281, 705, 705, 708, 708, 791, 792, 1088, 1088, 1404, 1412, 1444, 1484], "L": [43, 44, 54, 56, 60, 66, 70, 90, 114, 134, 143, 153, 162, 168, 188, 241, 259, 262, 265, 270, 278, 705, 705, 706, 709, 799, 799, 1087, 1088, 1411, 1417, 1438, 1456]}, "dispersion_cm-1": {"(ζ, 0, 0)": {"ζ = 0": [0, 0, 0, 55, 55, 67, 73, 78, 94, 134, 139, 139, 142, 168, 182, 230, 230, 244, 277, 286, 309, 710, 711, 711, 711, 790, 792, 1087, 1089, 1392, 1404, 1404, 1502], "ζ = 1/8*": [-5, 17, 43, 53, 59, 65, 77, 82, 94, 134, 137, 142, 143, 168, 183, 231, 234, 247, 275, 284, 305, 708, 709, 711, 712, 790, 792, 1087, 1089, 1393, 1405, 1410, 1500], "ζ = 1/4*": [10, 34, 49, 60, 63, 71, 81, 91, 96, 130, 135, 149, 151, 165, 186, 235, 243, 255, 270, 280, 296, 706, 707, 710, 711, 791, 792, 1087, 1089, 1397, 1408, 1424, 1495], "ζ = 1/2": [24, 45, 46, 48, 59, 73, 79, 97, 115, 123, 138, 151, 159, 172, 197, 244, 256, 261, 268, 271, 281, 705, 705, 708, 708, 791, 792, 1088, 1088, 1404, 1412, 1444, 1484]}, "(ζ, ζ, 0)": {"ζ = 0": [0, 0, 0, 55, 55, 67, 73, 78, 94, 134, 139, 139, 142, 168, 182, 230, 230, 244, 277, 286, 309, 710, 711, 711, 711, 790, 792, 1087, 1089, 1392, 1404, 1404, 1502], "ζ = 1/24*": [-4, 9, 26, 54, 56, 66, 75, 80, 94, 134, 139, 140, 141, 168, 183, 230, 232, 245, 276, 285, 308, 709, 710, 711, 712, 790, 792, 1087, 1089, 1392, 1404, 1406, 1501], "ζ = 1/3*": [38, 38, 50, 59, 63, 63, 66, 105, 105, 134, 134, 150, 177, 181, 181, 246, 246, 261, 271, 271, 282, 700, 704, 709, 709, 791, 791, 1088, 1088, 1402, 1437, 1437, 1473], "ζ = 1/2": [24, 45, 46, 48, 59, 73, 79, 97, 115, 123, 138, 151, 159, 172, 197, 244, 256, 261, 268, 271, 281, 705, 705, 708, 708, 791, 792, 1088, 1088, 1404, 1412, 1444, 1484]}, "(0, 0, ζ)": {"ζ = 0": [0, 0, 0, 55, 55, 67, 73, 73, 100, 134, 134, 139, 139, 182, 199, 230, 230, 244, 244, 286, 298, 710, 710, 711, 711, 792, 809, 1088, 1089, 1392, 1392, 1404, 1404], "ζ = 1/4*": [-18, -18, 40, 50, 50, 67, 81, 81, 95, 131, 131, 139, 139, 181, 199, 231, 231, 243, 243, 284, 299, 710, 710, 711, 711, 796, 808, 1088, 1090, 1393, 1393, 1403, 1403], "ζ = 1/2": [-26, -26, 49, 49, 66, 68, 83, 87, 87, 128, 128, 139, 139, 179, 200, 231, 231, 242, 242, 282, 301, 710, 710, 710, 710, 802, 805, 1087, 1090, 1394, 1394, 1403, 1403]}}, "density_of_states": {"bin_width_cm-1": 100, "percent_of_modes": [24, 21, 18, 0, 0, 0, 0, 18, 0, 0, 6, 0, 0, 1, 11], "percent_imaginary": 0.2}, "mean_frequency_cm-1": null, "zero_point_energy_meV_per_atom": null, "vibrational_entropy_J_per_K_mol_atoms": null, "isochoric_heat_capacity_J_per_K_mol_atoms": null}, "ground_state": {"method": "r²SCAN+rVV10", "program": "our DFT code", "energy_above_hull_meV_per_atom": 102, "magnetic_order": "none"}, "notes_on_the_results": {"notes": ["There are imaginary modes at 1 of the 4 wavevectors that were calculated. The lowest calculated mode is 26i cm⁻¹ at A. It has 47% of its kinetic energy on Ag, 25% on Sr and 23% on O, and moves the atoms mostly perpendicular to c. So the crystal would distort at 0 K, unless zero-point motion prevents it. Heat can make such a structure stable, which harmonic phonons can't show.", "The sums over the modes don't count as values, since they need every mode to be real. With every imaginary mode, which is 0.2% of all, taken as a real one of the same size, the sums over the zone give a mean frequency of 466 cm⁻¹, a zero-point energy of 86.7 meV per atom, and at 298 K an entropy of 25.8 and a heat capacity of 17.2 J/(K·mol of atoms). The lowest gap in the spectrum runs from 115 to 123 cm⁻¹."]}, "run_times": {"this_property": ["Our DFT code, r²SCAN+rVV10 single point (11 atoms, 144 k-points): 12 s on 4 vCPUs (AMD EPYC).", "Our DFT code, r²SCAN+rVV10 single point, 54 runs: from 6 s (11 atoms, 144 k-points) to 19 s (22 atoms, 72 k-points) on 16 vCPUs (AMD EPYC), summing to 12 min.", "Our DFT code, r²SCAN DFPT permittivity and Born charges with their ground state (11 atoms, 72 k-points, further k-points of its own for the field's response): 10 s on 16 vCPUs (AMD EPYC).", "phonopy, phonon spectrum and thermal properties from given force constants (11 atoms): 5 s on 4 vCPUs (AMD EPYC).", "phonopy, phonon density of states from given force constants (11 atoms): 3 s on 4 vCPUs (AMD EPYC).", "phonopy, phonon dispersion from given force constants (11 atoms): 2 s on 4 vCPUs (AMD EPYC).", "Together these used 3.2 vCPU-hours."]}}